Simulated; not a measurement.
{"formula": "Sr2ZnWO6", "space_group": "Fm-3m", "property": "effective masses", "method": {"name": "r²SCAN without spin–orbit coupling or phonons, as the bare bands' conductivity masses, averaged over each edge's carriers at 300 K", "program": "The DFT code and BoltzTraP2 26.3.1", "known_error": "In our tests against HSE06 with spin–orbit coupling, r²SCAN's mean masses were 8% off for the electrons of 12 semiconductors and 13% off for the holes of nine, which were mostly too light."}, "notes": ["The distance to the next band is the least at one k-point, among the states within 0.1 eV of the edge.", "Spin–orbit coupling on its heavy atoms can change the masses markedly.", "The remaining notes are on the crystal's structure and ground state.", "A real form can lie above another if it is made at high pressure or temperature. DFT can also misrank two forms, as r²SCAN puts rutile above anatase, and hcp Co above bcc.", "In a wide-gap oxide of Ti, V, Nb, Ta, Mo or W, the gap in r²SCAN is typically 0 to 15% below the measured edge of absorption, by our tests.", "With spin–orbit coupling a gap in r²SCAN is usually too narrow, so it needn't be nearer the real one than the gap without."], "values": {"electron_mass_mₑ": 1.8, "electron_density_of_states_mass_mₑ": 4.8, "effective_density_of_conduction_states_at_300_K_per_cm3": 2.6e+20, "conduction_bottom_at": "X", "distance_to_the_next_conduction_band_eV": 0.36, "hole_mass_mₑ": 0.82, "hole_density_of_states_mass_mₑ": 8.9, "effective_density_of_valence_states_at_300_K_per_cm3": 6.6e+20, "valence_top_at": "L", "distance_to_the_next_valence_band_eV": 0.0}, "structure": {"cell": {"a": 7.944}, "sites": [["Sr", "8c", 0.25, 0.25, 0.25], ["Zn", "4a", 0, 0, 0], ["W", "4b", 0.5, 0.5, 0.5], ["O", "24e", 0.2594, 0, 0]], "relaxed_in": "r²SCAN", "starting_structure": "a calculated one from the Materials Project"}, "ground_state": {"method": "r²SCAN", "program": "dft", "energy_above_hull_meV_per_atom": 12, "magnetic_order": "none"}, "notes_on_the_results": {"notes": ["Two bands meet at the valence top.", "The remaining notes are on the crystal's structure and ground state.", "The crystal lies 12 meV per atom above another structure of this formula, a measured one (COD 1563083) in space group P2_1/c."]}, "run_times": {"this_property": ["r²SCAN single point with band energies, 3 runs (10 atoms, 4×4×4 k-mesh): from 6 s (bands at 22 k-points) to 12 s (bands at 137 k-points) on 4 vCPUs (AMD EPYC), summing to 24 s.", "r²SCAN single point with band energies, 4 runs (10 atoms, 4×4×4 k-mesh): from 5 s (bands at 251 k-points) to 9 s (bands at 320 k-points) on 16 vCPUs (AMD EPYC), summing to 28 s.", "BoltzTraP2, band interpolation and Boltzmann transport (10 atoms, 6 bands, 618 irreducible k-points): 20 s on 4 vCPUs (Intel Xeon).", "Together these used 10 vCPU-minutes."]}}